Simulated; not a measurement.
{"material": "6 layers of MoSe₂, stacked as AbA BcB AbA BcB AbA BcB", "series": ["6 layers of MoSe₂: the stacking changes", "MoSe₂ in alternating (ABA) stacking: the number of layers changes"], "method": "Plane-wave PAW DFT in VASP, with static nuclei and a dipole correction, for a free-standing stack. It's relaxed in r²SCAN+rVV10 at 380 eV and 12×12 k-points, and again in each of rev-vdW-DF2, optB86b-vdW and LDA, on that method's own lattice. The lattice is the lone layer's. HSE06-D3(BJ) gives single points on the r²SCAN+rVV10 structures, at 350 eV and 6×6 k-points. Levels are generalised Kohn–Sham ones, on the mesh and the lines of symmetry, or for HSE06 on its mesh and at the main method's edges and valleys. Spin–orbit coupling is left out unless it's named, and starts with spin were tried in r²SCAN+rVV10. Each layer's type of structure is assumed, and it may never have been made in that form. The stacking is chosen, and keeps its threefold symmetry. It needn't be the lowest. The FFT grids are set by hand, so that compared runs share them, and VASP warns wherever one is under its accurate size.", "definitions": "A stacking's letters are its planes' sites from the bottom, with capitals for the anions and a space between layers. Two layers are parallel if the sites run the same way from the first plane of each to its second. The binding energy is against the layers alone on the same lattice, per area of one interface, and a spacing is between the facing planes of atoms. The potential's step is the electrostatic potential in the vacuum above less that below, and so is positive where the dipole points up. An electron's vacuum level is that much higher below than above. The polarisation is the dipole per area, which is ε₀ times the step. The moved electrons are those that cross the middle of a gap as the layers are put together.", "known_errors": ["Against measurements, r²SCAN+rVV10's mean absolute error, as a share of their mean, is 16% for the steps of BN's and four dichalcogenides' parallel stacks of 2 to 6 layers (chiefly Wang et al., arXiv:2108.07659, and Cao et al., arXiv:2407.20303; 14 values, mostly too low; 18% in changes between like cases, with 13 of 16 the right way; mark met); 0.3% for hexagonal layers' lattice constants, against their bulk crystals' (11 values, mostly too high; 2.2% in changes between like cases, with 53 of 53 the right way; mark met); 1.6% for the distances between layers' middles, against their bulk crystals' (13 values, mostly too high; 3.4% in changes between like cases, with 67 of 67 the right way; mark met). The marks are our own, and were set beforehand.", "r²SCAN+rVV10's steps are 10% off measured ones in bilayers and 20% in thicker stacks, for BN and dichalcogenides. It puts MoS₂'s above those of WS₂, MoSe₂ and WSe₂, where the one study of all four puts it lowest.", "The LDA has no long-range dispersion. Its binding energies in an early sample of bilayers differ from r²SCAN+rVV10's by 34% (144 cases, mostly below, and 50% at worst).", "Band edges and gaps weren't checked against measurements. These methods' gaps, HSE06's included, are usually under a free layer's quasiparticle gap."], "layers": [{"layer": "MoSe₂", "structure": "trigonal prismatic (H)", "r²SCAN+rVV10": {"own_lattice_constant_A": 3.302, "strain_percent": 0.0, "size_of_its_own_step_V": 0.0}}], "each_layer_against_the_one_below": ["parallel", "parallel", "parallel", "parallel", "parallel"], "lattice_constant_A": {"r²SCAN+rVV10": 3.302, "rev-vdW-DF2": 3.294, "optB86b-vdW": 3.291, "LDA": 3.244}, "binding_energy_meV_per_A2": {"r²SCAN+rVV10": 21.77, "LDA": 12.82}, "spacings_from_the_bottom_A": {"r²SCAN+rVV10": [3.249, 3.243, 3.241, 3.243, 3.25], "rev-vdW-DF2": [3.152, 3.154, 3.155, 3.154, 3.154], "optB86b-vdW": [3.166, 3.167, 3.168, 3.167, 3.167], "LDA": [3.037, 3.048, 3.05, 3.049, 3.04]}, "potential's_step_mV": {"r²SCAN+rVV10": -48.9, "rev-vdW-DF2": -55.0, "optB86b-vdW": -52.5, "LDA": -71.1, "HSE06-D3(BJ)": -47.2}, "methods_agree_on_its_sign": "yes", "polarisation_pC_per_m": {"r²SCAN+rVV10": -0.433, "rev-vdW-DF2": -0.487, "optB86b-vdW": -0.465, "LDA": -0.63, "HSE06-D3(BJ)": -0.418}, "rise_of_the_mean_potential_at_the_atoms_from_each_layer_to_the_next_mV": {"r²SCAN+rVV10": [-38.6, 46.5, -46.4, 45.9, -54.2], "rev-vdW-DF2": [-40.8, 50.1, -50.0, 50.1, -61.6], "rev-vdW-DF2 with spin–orbit coupling": [-41.0, 50.0, -50.0, 50.0, -61.4], "optB86b-vdW": [-39.5, 47.8, -47.8, 47.8, -58.3], "LDA": [-50.3, 61.4, -61.7, 62.0, -78.6], "HSE06": [-37.2, 45.4, -45.3, 44.9, -53.2]}, "electrons_moved_up_across_each_gap_1e12_per_cm2": {"r²SCAN+rVV10": [1.43, -1.54, 1.55, -1.55, 1.58]}, "gap_eV": {"r²SCAN+rVV10": 1.072, "rev-vdW-DF2": 0.889, "rev-vdW-DF2 with spin–orbit coupling": 0.867, "optB86b-vdW": 0.915, "LDA": 0.8, "HSE06": 1.486}, "valence_and_conduction_edges_against_the_vacuum_above_eV": {"r²SCAN+rVV10": [-5.238, -4.166], "rev-vdW-DF2": [-5.24, -4.351], "rev-vdW-DF2 with spin–orbit coupling": [-5.223, -4.357], "optB86b-vdW": [-5.204, -4.289], "LDA": [-5.202, -4.402], "HSE06": [-5.435, -3.949]}, "their_places": {"r²SCAN+rVV10": ["Γ, with 3%, 18%, 29%, 31%, 16% and 3% on the layers from the bottom", "0.56 of the way from Γ to K, with 6%, 15%, 30%, 24%, 20% and 5% on the layers from the bottom"], "rev-vdW-DF2 with spin–orbit coupling": ["Γ, with 4%, 19%, 28%, 31%, 15% and 3% on the layers from the bottom", "0.56 of the way from Γ to K, with 6%, 15%, 30%, 24%, 20% and 6% on the layers from the bottom"], "HSE06": ["Γ, with 3%, 18%, 29%, 31%, 16% and 3% on the layers from the bottom", "0.56 of the way from Γ to K, with 6%, 15%, 30%, 25%, 19% and 5% on the layers from the bottom"]}, "r²SCAN+rVV10_structure": {"cell_A": [[2.8598, -1.6511, 0.0], [2.8598, 1.6511, 0.0], [0.0, 0.0, 50.0]], "fractional_positions": {"Se": "0.0000 0.0000 0.1384; 0.0000 0.0000 0.2049; 0.3333 0.3333 0.2698; 0.3333 0.3333 0.3363; 0.0000 0.0000 0.4011; 0.0000 0.0000 0.4676; 0.3333 0.3333 0.5324; 0.3333 0.3333 0.5988; 0.0000 0.0000 0.6637; 0.0000 0.0000 0.7302; 0.3333 0.3333 0.7952; 0.3333 0.3333 0.8616", "Mo": "0.3333 0.3333 0.1716; 0.6667 0.6667 0.3031; 0.3333 0.3333 0.4344; 0.6667 0.6667 0.5656; 0.3333 0.3333 0.6969; 0.6667 0.6667 0.8284"}}, "run_times": ["r²SCAN+rVV10 relaxation in VASP, 3 runs (3 atoms): 43 to 174 s each on 8 vCPUs (AMD EPYC).", "r²SCAN+rVV10 relaxation in VASP (18 atoms): 1,704 s on 16 vCPUs (AMD EPYC).", "r²SCAN+rVV10 single point and bands in VASP (18 atoms): 767 s on 32 vCPUs (AMD EPYC).", "rev-vdW-DF2 relaxation in VASP, 2 runs (3 atoms): 89 to 103 s each on 8 vCPUs (AMD EPYC).", "rev-vdW-DF2 relaxation in VASP (18 atoms): 387 s on 16 vCPUs (AMD EPYC).", "rev-vdW-DF2 single point and bands in VASP (18 atoms): 255 s on 32 vCPUs (AMD EPYC).", "rev-vdW-DF2 single point and bands with spin–orbit coupling in VASP (18 atoms): 1,179 s on 32 vCPUs (AMD EPYC).", "optB86b-vdW relaxation in VASP, 2 runs (3 atoms): 77 to 102 s each on 8 vCPUs (AMD EPYC).", "optB86b-vdW relaxation in VASP (18 atoms): 710 s on 16 vCPUs (Intel Xeon).", "optB86b-vdW single point and bands in VASP (18 atoms): 284 s on 32 vCPUs (AMD EPYC).", "LDA relaxation in VASP, 2 runs (3 atoms): 33 to 53 s each on 8 vCPUs (AMD EPYC).", "LDA relaxation in VASP (18 atoms): 901 s on 16 vCPUs (AMD EPYC).", "LDA single point and bands in VASP (18 atoms): 232 s on 32 vCPUs (AMD EPYC).", "r²SCAN+rVV10 single points with spin in VASP (18 atoms): 4,652 s on 16 vCPUs (AMD EPYC).", "r²SCAN+rVV10 single points of the layers, together and alone, in VASP (18 atoms): 761 s on 16 vCPUs (AMD EPYC).", "HSE06-D3(BJ) single point in VASP (18 atoms): 2,103 s on 32 vCPUs (AMD EPYC)."]}